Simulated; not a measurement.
{"formula": "Ba2Fe3HP6O22", "space_group": "P-1", "property": "refractive index and optical absorption", "method": {"name": "r²SCAN+U by independent particles, moved to HSE06's gap, without excitons, local fields, phonons or spin–orbit coupling", "program": "dft", "known_error": "We have no test on magnets, and in our tests on 54 other crystals with direct gaps over 1.2 eV, it missed the refractive index measured below the gap by 3% on average."}, "notes": ["In a magnet one shift for all transitions is crude, and those within an ion's own shell, which colour many such crystals, are missing.", "The onsets share the error of HSE06's gap. In our tests on 44 magnetic insulators of 3d metals, HSE06 missed the measured gap, mostly an edge of absorption, by 0.7 eV on average, and was usually too wide.", "The remaining notes are on the crystal's structure and ground state.", "In our tests on oxides, the gap in r²SCAN with a U missed measured ones by 0.5 eV on average, and was about as often too wide as too narrow.", "r²SCAN+U can choose the wrong magnetic order, or give one to a crystal that really has none."], "values": {"refractive_index_at_long_wavelengths": 1.72, "electronic_permittivity": 2.95, "refractive_index_at_589_nm": 1.75, "refractive_index_at_589_nm_by_polarisation": {"at 44° from a": 1.73, "at 38° from b": 1.74, "at 52° from b": 1.78}, "birefringence_at_long_wavelengths": 0.043, "birefringence_at_589_nm": 0.049, "abbe_number": 30, "onset_of_direct_absorption_at_1_per_μm_eV": 4.04, "onset_above_band_gap_eV": 0.02, "onset_of_direct_absorption_at_10_per_μm_eV": 4.38, "direct_absorption_at_589_nm_per_μm": 0, "efficiency_of_an_ideal_solar_cell_0.5_μm_thick_by_direct_absorption_percent": 0.0}, "structure": {"cell": {"a": 4.866, "b": 7.919, "c": 11.316, "alpha": 89.01, "beta": 89.5, "gamma": 87.13}, "sites": [["Ba", "2i", 0.2665, 0.9962, 0.3245], ["Fe", "1a", 0, 0, 0], ["Fe", "2i", 0.276, 0.5065, 0.2949], ["H", "1h", 0.5, 0.5, 0.5], ["P", "2i", 0.1839, 0.7033, 0.5506], ["P", "2i", 0.238, 0.3018, 0.8439], ["P", "2i", 0.4759, 0.2416, 0.0766], ["O", "2i", 0.0235, 0.4368, 0.8098], ["O", "2i", 0.0801, 0.32, 0.3777], ["O", "2i", 0.1301, 0.1232, 0.8491], ["O", "2i", 0.1406, 0.6794, 0.417], ["O", "2i", 0.2287, 0.7967, 0.9589], ["O", "2i", 0.2732, 0.8831, 0.5702], ["O", "2i", 0.3118, 0.0822, 0.0927], ["O", "2i", 0.3272, 0.3524, 0.9741], ["O", "2i", 0.4067, 0.5631, 0.5871], ["O", "2i", 0.4552, 0.3418, 0.1889], ["O", "2i", 0.4944, 0.3007, 0.7651]], "relaxed_in": "r²SCAN+U (U = 2.5 eV on Fe)", "starting_structure": "a calculated one from the Materials Project"}, "ground_state": {"method": "r²SCAN+U", "program": "dft", "energy_above_hull_meV_per_atom": 0, "magnetic_order": "antiferromagnetic"}, "notes_on_the_results": {"notes": ["Every transition is moved up by 1.16 eV, which makes the least direct gap 4.04 eV, as in HSE06. The band gap in HSE06 is 4.01 eV, and without phonons nothing is absorbed between the two.", "The transition across r²SCAN+U's least direct gap is weak: its Kane energy 2|p|²/m is 0.05 eV, as a mean over polarisations. That is summed over the 2 transitions within about 0.03 eV of the lowest. No transition at that point up to 3.0 eV higher has a mean Kane energy of 1 eV.", "Some polarisation reaches 1 per μm at 4.04 eV, and at 4.22 eV all of them do, a spread of 0.19 eV. The first polarisation lies at 48° from b and the last at 42° from b, 89° apart.", "Up to 11 eV, the mean ε₂, smoothed, has peaks of 2.0 at 4.6 eV and 1.3 at 5.5 eV."]}, "run_times": {"this_property": ["HSE06 single point with band energies (68 atoms, 8 k-points, bands at 4 k-points, spin-polarised): 2.1 min on 32 vCPUs (AMD EPYC).", "r²SCAN+U single point with independent-particle optics (68 atoms, 48 k-points, 241 empty bands, spin-polarised): 2.0 h on 32 vCPUs (AMD EPYC).", "r²SCAN+U single point with independent-particle optics (68 atoms, 48 k-points, 1 k-point for the optics, 153 empty bands, spin-polarised): 4.5 min on 16 vCPUs (AMD EPYC).", "Together these used 65 vCPU-hours."]}}